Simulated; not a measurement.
{"series": "Hf0.5Zr0.5O2, in a cell of 32 formula units, as a (001) film", "what_changes": "the strain", "about": "These values are gathered from the members' own records, and the series may have further members that aren't given here. A pair of members is compared in the methods that have both. The methods disagree on it if two put it in opposite orders, each by more than any stated margin, and it's otherwise too close to tell if one is within that margin. Signs are counted likewise. A percentage is null where the mean size is within the margin. Agreement between methods doesn't show that they're right.", "quantities": [{"quantity": "the monoclinic (P2₁/c) phase's energy over that of the polar phase in the film's named orientation, in meV per formula unit", "methods_and_checks": ["DFT, from structures that the learned potential PET-MAD proposed. Each semilocal functional has its own relaxations, and any other method is a single point on those of r²SCAN+rVV10. A film is a bulk cell, strained from its own composition's stress-free polar phase. This phase takes its lowest orientation on that plane in r²SCAN+rVV10, while the polar one that it's set against isn't turned. The other methods mostly keep that orientation, which needn't be their lowest. The nearest checks against measurements follow, for r²SCAN+rVV10. The tetragonal phase's energy over the monoclinic's at 0 K, against the heats of that change in hot HfO2 and ZrO2: 28% too high on 2 values (mark 30%); the change is 98% off. This missed our marks. Whether the dopants with which one lab found a high remanent polarisation (Y, La, Sr, Ba, Nd, Sm and Er) favour polar over monoclinic HfO2, at 6.25%, more than those with a low one (Al, Ga, In, Mg, Co and Ni): 42 of 42 pairs go the right way. This met our marks. The order within either group wasn't tested. Which way HfO2's phases move with more Y, Sr, Ba, Mg or Ce, against experiment: 5 of 6 go the right way. This met our marks. The wrong one is Mg's."], "members": [{"member": "-3%", "r²SCAN+rVV10": -32.4, "r²SCAN": -48.6, "PBEsol": -47.7, "LDA": -34.8, "HSE06": -54.0}, {"member": "-2%", "r²SCAN+rVV10": -31.1, "r²SCAN": -46.6, "PBEsol": -46.8, "LDA": -34.3, "HSE06": -52.9}, {"member": "-1%", "r²SCAN+rVV10": -31.8, "r²SCAN": -46.6, "PBEsol": -48.0, "LDA": -36.1, "HSE06": -53.6}, {"member": "0%", "r²SCAN+rVV10": -34.3, "r²SCAN": -48.2, "PBEsol": -50.7, "LDA": -39.8, "HSE06": -55.8}, {"member": "1%", "r²SCAN+rVV10": -37.9, "r²SCAN": -50.4, "PBEsol": -54.8, "LDA": -45.0, "HSE06": -58.8}, {"member": "2%", "r²SCAN+rVV10": -70.7, "r²SCAN": -87.9, "PBEsol": -87.8, "LDA": -76.8, "HSE06": -97.8}, {"member": "3%", "r²SCAN+rVV10": -105.2, "r²SCAN": -119.1, "PBEsol": -121.2, "LDA": -113.6, "HSE06": -128.7}], "agreement": {"margin": 2.0, "all methods": {"on_each_member's_sign": {"agree": 7, "disagree": 0}, "on_each_pair's_order": {"agree": 14, "disagree": 0, "too_close_to_tell": 7}}, "r²SCAN against r²SCAN+rVV10": {"on_each_member's_sign": {"agree": 7, "disagree": 0}, "on_each_pair's_order": {"agree": 14, "disagree": 0, "too_close_to_tell": 7}, "mean_difference": -14.9, "mean_absolute_difference_as_percent_of_the_mean_size": 30.3, "mean_absolute_difference_in_changes_between_members_as_percent_of_their_mean_size": 6.6}, "PBEsol against r²SCAN+rVV10": {"on_each_member's_sign": {"agree": 7, "disagree": 0}, "on_each_pair's_order": {"agree": 17, "disagree": 0, "too_close_to_tell": 4}, "mean_difference": -16.2, "mean_absolute_difference_as_percent_of_the_mean_size": 33.1, "mean_absolute_difference_in_changes_between_members_as_percent_of_their_mean_size": 2.7}, "LDA against r²SCAN+rVV10": {"on_each_member's_sign": {"agree": 7, "disagree": 0}, "on_each_pair's_order": {"agree": 17, "disagree": 0, "too_close_to_tell": 4}, "mean_difference": -5.29, "mean_absolute_difference_as_percent_of_the_mean_size": 10.8, "mean_absolute_difference_in_changes_between_members_as_percent_of_their_mean_size": 9.0}, "HSE06 against r²SCAN+rVV10": {"on_each_member's_sign": {"agree": 7, "disagree": 0}, "on_each_pair's_order": {"agree": 17, "disagree": 0, "too_close_to_tell": 4}, "mean_difference": -22.6, "mean_absolute_difference_as_percent_of_the_mean_size": 46.1, "mean_absolute_difference_in_changes_between_members_as_percent_of_their_mean_size": 7.5}}}, {"quantity": "the tetragonal (P4₂/nmc) phase's energy over that of the polar phase in the film's named orientation, in meV per formula unit", "methods_and_checks": ["DFT, from structures that the learned potential PET-MAD proposed. Each semilocal functional has its own relaxations, and any other method is a single point on those of r²SCAN+rVV10. A film is a bulk cell, strained from its own composition's stress-free polar phase. This phase takes its lowest orientation on that plane in r²SCAN+rVV10, while the polar one that it's set against isn't turned. The other methods mostly keep that orientation, which needn't be their lowest. The nearest checks against measurements follow, for r²SCAN+rVV10. The tetragonal phase's energy over the monoclinic's at 0 K, against the heats of that change in hot HfO2 and ZrO2: 28% too high on 2 values (mark 30%); the change is 98% off. This missed our marks. Whether the dopants with which one lab found a high remanent polarisation (Y, La, Sr, Ba, Nd, Sm and Er) favour polar over monoclinic HfO2, at 6.25%, more than those with a low one (Al, Ga, In, Mg, Co and Ni): 42 of 42 pairs go the right way. This met our marks. The order within either group wasn't tested. Which way HfO2's phases move with more Y, Sr, Ba, Mg or Ce, against experiment: 5 of 6 go the right way. This met our marks. The wrong one is Mg's."], "members": [{"member": "-3%", "r²SCAN+rVV10": 16.8, "r²SCAN": 20.0, "PBEsol": 14.4, "LDA": 1.0, "HSE06": 12.5}, {"member": "-2%", "r²SCAN+rVV10": 46.1, "r²SCAN": 49.9, "PBEsol": 42.4, "LDA": 29.5, "HSE06": 43.1}, {"member": "-1%", "r²SCAN+rVV10": 54.1, "r²SCAN": 57.0, "PBEsol": 50.4, "LDA": 39.3, "HSE06": 53.1}, {"member": "0%", "r²SCAN+rVV10": 58.8, "r²SCAN": 60.0, "PBEsol": 56.3, "LDA": 49.5, "HSE06": 58.5}, {"member": "1%", "r²SCAN+rVV10": 61.2, "r²SCAN": 60.7, "PBEsol": 59.7, "LDA": 57.1, "HSE06": 61.4}, {"member": "2%", "note": "No value, as the tetragonal phase distorted past our own limits for counting it as that phase."}, {"member": "3%", "note": "No value, as the tetragonal phase relaxed to a structure nearer to the polar phase."}], "agreement": {"margin": 2.0, "all methods": {"on_each_member's_sign": {"agree": 4, "disagree": 0, "too_close_to_tell": 1}, "on_each_pair's_order": {"agree": 9, "disagree": 0, "too_close_to_tell": 1}}, "r²SCAN against r²SCAN+rVV10": {"on_each_member's_sign": {"agree": 5, "disagree": 0}, "on_each_pair's_order": {"agree": 9, "disagree": 0, "too_close_to_tell": 1}, "mean_difference": 2.12, "mean_absolute_difference_as_percent_of_the_mean_size": 4.9, "mean_absolute_difference_in_changes_between_members_as_percent_of_their_mean_size": 10.4}, "PBEsol against r²SCAN+rVV10": {"on_each_member's_sign": {"agree": 5, "disagree": 0}, "on_each_pair's_order": {"agree": 10, "disagree": 0}, "mean_difference": -2.76, "mean_absolute_difference_as_percent_of_the_mean_size": 5.8, "mean_absolute_difference_in_changes_between_members_as_percent_of_their_mean_size": 5.6}, "LDA against r²SCAN+rVV10": {"on_each_member's_sign": {"agree": 4, "disagree": 0, "too_close_to_tell": 1}, "on_each_pair's_order": {"agree": 10, "disagree": 0}, "mean_difference": -12.1, "mean_absolute_difference_as_percent_of_the_mean_size": 25.6, "mean_absolute_difference_in_changes_between_members_as_percent_of_their_mean_size": 31.0}, "HSE06 against r²SCAN+rVV10": {"on_each_member's_sign": {"agree": 5, "disagree": 0}, "on_each_pair's_order": {"agree": 10, "disagree": 0}, "mean_difference": -1.68, "mean_absolute_difference_as_percent_of_the_mean_size": 3.7, "mean_absolute_difference_in_changes_between_members_as_percent_of_their_mean_size": 11.5}}}, {"quantity": "the best-oriented polar phase's energy over that of the polar phase in the film's named orientation, in meV per formula unit", "methods_and_checks": ["DFT, from structures that the learned potential PET-MAD proposed. Each semilocal functional has its own relaxations, and any other method is a single point on those of r²SCAN+rVV10. A film is a bulk cell, strained from its own composition's stress-free polar phase. This phase takes its lowest orientation on that plane in r²SCAN+rVV10, while the polar one that it's set against isn't turned. The other methods mostly keep that orientation, which needn't be their lowest. The nearest checks against measurements follow, for r²SCAN+rVV10. The tetragonal phase's energy over the monoclinic's at 0 K, against the heats of that change in hot HfO2 and ZrO2: 28% too high on 2 values (mark 30%); the change is 98% off. This missed our marks. Whether the dopants with which one lab found a high remanent polarisation (Y, La, Sr, Ba, Nd, Sm and Er) favour polar over monoclinic HfO2, at 6.25%, more than those with a low one (Al, Ga, In, Mg, Co and Ni): 42 of 42 pairs go the right way. This met our marks. The order within either group wasn't tested. Which way HfO2's phases move with more Y, Sr, Ba, Mg or Ce, against experiment: 5 of 6 go the right way. This met our marks. The wrong one is Mg's."], "members": [{"member": "-3%", "r²SCAN+rVV10": -66.4, "r²SCAN": -63.6, "PBEsol": -63.0, "LDA": -66.4, "HSE06": -68.1}, {"member": "-2%", "r²SCAN+rVV10": -23.7, "r²SCAN": -22.2, "PBEsol": -22.6, "LDA": -24.2, "HSE06": -27.1}, {"member": "-1%", "r²SCAN+rVV10": 0.0, "r²SCAN": 0.0, "PBEsol": 0.0, "LDA": 0.0, "HSE06": 0.0}, {"member": "0%", "r²SCAN+rVV10": 0.0, "r²SCAN": 0.0, "PBEsol": 0.0, "LDA": 0.0, "HSE06": 0.0}, {"member": "1%", "r²SCAN+rVV10": -4.6, "r²SCAN": -4.7, "PBEsol": -4.2, "LDA": -3.8, "HSE06": -4.0}, {"member": "2%", "r²SCAN+rVV10": -12.2, "r²SCAN": -12.3, "PBEsol": -11.0, "LDA": -10.4, "HSE06": -11.6}, {"member": "3%", "r²SCAN+rVV10": -21.5, "r²SCAN": -21.7, "PBEsol": -19.4, "LDA": -19.0, "HSE06": -21.2}], "agreement": {"margin": 2.0, "all methods": {"on_each_member's_sign": {"agree": 5, "disagree": 0, "too_close_to_tell": 2}, "on_each_pair's_order": {"agree": 19, "disagree": 0, "too_close_to_tell": 2}}, "r²SCAN against r²SCAN+rVV10": {"on_each_member's_sign": {"agree": 5, "disagree": 0, "too_close_to_tell": 2}, "on_each_pair's_order": {"agree": 19, "disagree": 0, "too_close_to_tell": 2}, "mean_difference": 0.557, "mean_absolute_difference_as_percent_of_the_mean_size": 3.7, "mean_absolute_difference_in_changes_between_members_as_percent_of_their_mean_size": 4.7}, "PBEsol against r²SCAN+rVV10": {"on_each_member's_sign": {"agree": 5, "disagree": 0, "too_close_to_tell": 2}, "on_each_pair's_order": {"agree": 20, "disagree": 0, "too_close_to_tell": 1}, "mean_difference": 1.17, "mean_absolute_difference_as_percent_of_the_mean_size": 6.4, "mean_absolute_difference_in_changes_between_members_as_percent_of_their_mean_size": 5.8}, "LDA against r²SCAN+rVV10": {"on_each_member's_sign": {"agree": 5, "disagree": 0, "too_close_to_tell": 2}, "on_each_pair's_order": {"agree": 20, "disagree": 0, "too_close_to_tell": 1}, "mean_difference": 0.657, "mean_absolute_difference_as_percent_of_the_mean_size": 4.4, "mean_absolute_difference_in_changes_between_members_as_percent_of_their_mean_size": 5.1}, "HSE06 against r²SCAN+rVV10": {"on_each_member's_sign": {"agree": 5, "disagree": 0, "too_close_to_tell": 2}, "on_each_pair's_order": {"agree": 20, "disagree": 0, "too_close_to_tell": 1}, "mean_difference": -0.514, "mean_absolute_difference_as_percent_of_the_mean_size": 5.1, "mean_absolute_difference_in_changes_between_members_as_percent_of_their_mean_size": 6.4}}}, {"quantity": "the polar phase's gap, in eV", "methods_and_checks": ["DFT, from structures that the learned potential PET-MAD proposed. Each semilocal functional has its own relaxations, and any other method is a single point on those of r²SCAN+rVV10. A film is a bulk cell, strained from its own composition's stress-free polar phase. The gap counts a defect's level. The nearest checks against measurements follow. The HSE06 gap, against a film of Hf0.5Zr0.5O2: 6% too high on 1 value (mark 10%). This met our marks."], "members": [{"member": "-3%", "r²SCAN+rVV10": 4.51, "r²SCAN": 4.52, "PBEsol": 3.94, "LDA": 3.94, "HSE06": 5.65}, {"member": "-2%", "r²SCAN+rVV10": 4.58, "r²SCAN": 4.58, "PBEsol": 4.02, "LDA": 4.03, "HSE06": 5.72}, {"member": "-1%", "r²SCAN+rVV10": 4.6, "r²SCAN": 4.59, "PBEsol": 4.04, "LDA": 4.06, "HSE06": 5.74}, {"member": "0%", "r²SCAN+rVV10": 4.58, "r²SCAN": 4.58, "PBEsol": 4.03, "LDA": 4.06, "HSE06": 5.72}, {"member": "1%", "r²SCAN+rVV10": 4.57, "r²SCAN": 4.58, "PBEsol": 4.03, "LDA": 4.05, "HSE06": 5.71}, {"member": "2%", "r²SCAN+rVV10": 4.56, "r²SCAN": 4.59, "PBEsol": 4.03, "LDA": 4.04, "HSE06": 5.7}, {"member": "3%", "r²SCAN+rVV10": 4.57, "r²SCAN": 4.62, "PBEsol": 4.05, "LDA": 4.02, "HSE06": 5.71}], "agreement": {"margin": 0.03, "all methods": {"on_each_member's_sign": {"agree": 7, "disagree": 0}, "on_each_pair's_order": {"agree": 6, "disagree": 1, "too_close_to_tell": 14}}, "r²SCAN against r²SCAN+rVV10": {"on_each_member's_sign": {"agree": 7, "disagree": 0}, "on_each_pair's_order": {"agree": 6, "disagree": 0, "too_close_to_tell": 15}, "mean_difference": 0.0129, "mean_absolute_difference_as_percent_of_the_mean_size": 0.3, "mean_absolute_difference_in_changes_between_members_as_percent_of_their_mean_size": 78.1}, "PBEsol against r²SCAN+rVV10": {"on_each_member's_sign": {"agree": 7, "disagree": 0}, "on_each_pair's_order": {"agree": 6, "disagree": 0, "too_close_to_tell": 15}, "mean_difference": -0.547, "mean_absolute_difference_as_percent_of_the_mean_size": 12.0, "mean_absolute_difference_in_changes_between_members_as_percent_of_their_mean_size": 71.9}, "LDA against r²SCAN+rVV10": {"on_each_member's_sign": {"agree": 7, "disagree": 0}, "on_each_pair's_order": {"agree": 6, "disagree": 0, "too_close_to_tell": 15}, "mean_difference": -0.539, "mean_absolute_difference_as_percent_of_the_mean_size": 11.8, "mean_absolute_difference_in_changes_between_members_as_percent_of_their_mean_size": 75.0}, "HSE06 against r²SCAN+rVV10": {"on_each_member's_sign": {"agree": 7, "disagree": 0}, "on_each_pair's_order": {"agree": 7, "disagree": 0, "too_close_to_tell": 14}, "mean_difference": 1.14, "mean_absolute_difference_as_percent_of_the_mean_size": 25.0, "mean_absolute_difference_in_changes_between_members_as_percent_of_their_mean_size": 0.0}}}, {"quantity": "the barrier to uniform reversal by the tetragonal structure, in meV per formula unit", "methods_and_checks": ["DFT, from structures that the learned potential PET-MAD proposed. Each semilocal functional has its own relaxations, and any other method is a single point on those of r²SCAN+rVV10. A film is a bulk cell, strained from its own composition's stress-free polar phase. A barrier is its top over the starting state, so it leaves out the larger climb from any lower structure on the way. Barriers have no measured values. The nearest checks against measurements follow, for r²SCAN+rVV10. The steepest slope of a uniform reversal's energy against its polarisation, on the route where it's least, against the coercive fields along c of (111) HfO2 films with Ce, Y or Zr: 7.7 times as large on 5 values (mark 50%). This missed our marks. Films switch by nuclei and moving walls."], "members": [{"member": "-3%", "r²SCAN+rVV10": 68.5, "r²SCAN": 67.9, "PBEsol": 62.3, "LDA": 57.2, "HSE06": 61.7}, {"member": "-2%", "r²SCAN+rVV10": 66.3, "r²SCAN": 65.6, "PBEsol": 61.2, "LDA": 57.0, "HSE06": 60.9}, {"member": "-1%", "r²SCAN+rVV10": 65.2, "r²SCAN": 64.4, "PBEsol": 61.3, "LDA": 58.4, "HSE06": 61.3}, {"member": "0%", "r²SCAN+rVV10": 64.5, "r²SCAN": 63.1, "PBEsol": 61.8, "LDA": 60.5, "HSE06": 61.9}, {"member": "1%", "r²SCAN+rVV10": 63.1, "r²SCAN": 60.7, "PBEsol": 61.6, "LDA": 62.4, "HSE06": 61.6}, {"member": "2%", "note": "Its own record lists a doubt. In r²SCAN the band by the tetragonal structure falls into another phase, and has its top between two forms of that, so its top (46.3 meV per formula unit) isn't counted as this route's barrier. In LDA the band by the tetragonal structure falls into another phase, and has its top between two forms of that, so its top (61.6 meV per formula unit) isn't counted as this route's barrier.", "r²SCAN+rVV10": 61.0, "PBEsol": 60.6, "HSE06": 61.8}, {"member": "3%", "note": "No value, for a reason that its own record gives."}], "agreement": {"margin": 2.0, "all methods": {"on_each_member's_sign": {"agree": 6, "disagree": 0}, "on_each_pair's_order": {"agree": 0, "disagree": 5, "too_close_to_tell": 10}}, "PBEsol against r²SCAN+rVV10": {"on_each_member's_sign": {"agree": 6, "disagree": 0}, "on_each_pair's_order": {"agree": 0, "disagree": 0, "too_close_to_tell": 15}, "mean_difference": -3.3, "mean_absolute_difference_as_percent_of_the_mean_size": 5.1, "mean_absolute_difference_in_changes_between_members_as_percent_of_their_mean_size": 85.8}, "HSE06 against r²SCAN+rVV10": {"on_each_member's_sign": {"agree": 6, "disagree": 0}, "on_each_pair's_order": {"agree": 0, "disagree": 0, "too_close_to_tell": 15}, "mean_difference": -3.23, "mean_absolute_difference_as_percent_of_the_mean_size": 5.4, "mean_absolute_difference_in_changes_between_members_as_percent_of_their_mean_size": 106.7}, "r²SCAN against r²SCAN+rVV10": {"on_each_member's_sign": {"agree": 5, "disagree": 0}, "on_each_pair's_order": {"agree": 6, "disagree": 0, "too_close_to_tell": 4}, "mean_difference": -1.18, "mean_absolute_difference_as_percent_of_the_mean_size": 1.8, "mean_absolute_difference_in_changes_between_members_as_percent_of_their_mean_size": 34.1}, "LDA against r²SCAN+rVV10": {"on_each_member's_sign": {"agree": 5, "disagree": 0}, "on_each_pair's_order": {"agree": 0, "disagree": 4, "too_close_to_tell": 6}, "mean_difference": -6.42, "mean_absolute_difference_as_percent_of_the_mean_size": 9.8, "mean_absolute_difference_in_changes_between_members_as_percent_of_their_mean_size": 210.3}}}, {"quantity": "the barrier to uniform reversal across the cation planes, in meV per formula unit", "methods_and_checks": ["DFT, from structures that the learned potential PET-MAD proposed. Each semilocal functional has its own relaxations, and any other method is a single point on those of r²SCAN+rVV10. A film is a bulk cell, strained from its own composition's stress-free polar phase. A barrier is its top over the starting state, so it leaves out the larger climb from any lower structure on the way. Barriers have no measured values. The nearest checks against measurements follow, for r²SCAN+rVV10. The steepest slope of a uniform reversal's energy against its polarisation, on the route where it's least, against the coercive fields along c of (111) HfO2 films with Ce, Y or Zr: 7.7 times as large on 5 values (mark 50%). This missed our marks. Films switch by nuclei and moving walls."], "members": [{"member": "-3%", "r²SCAN+rVV10": 109.3, "r²SCAN": 118.2, "PBEsol": 110.4, "LDA": 111.2, "HSE06": 130.0}, {"member": "-2%", "note": "Its own record lists a doubt. In LDA the band across the cation planes settled on another way than in r²SCAN+rVV10, so its top (129.6 meV per formula unit) isn't counted as this route's barrier.", "r²SCAN+rVV10": 143.3, "r²SCAN": 152.4, "PBEsol": 148.5, "HSE06": 170.1}, {"member": "-1%", "r²SCAN+rVV10": 148.4, "r²SCAN": 159.8, "PBEsol": 153.1, "LDA": 153.1, "HSE06": 178.3}, {"member": "0%", "r²SCAN+rVV10": 150.5, "r²SCAN": 164.5, "PBEsol": 154.6, "LDA": 150.6, "HSE06": 183.8}, {"member": "1%", "r²SCAN+rVV10": 151.5, "r²SCAN": 168.3, "PBEsol": 154.8, "LDA": 146.4, "HSE06": 188.2}, {"member": "2%", "r²SCAN+rVV10": 153.2, "r²SCAN": 173.6, "PBEsol": 155.6, "LDA": 142.1, "HSE06": 193.9}, {"member": "3%", "r²SCAN+rVV10": 158.2, "r²SCAN": 183.4, "PBEsol": 159.3, "LDA": 139.6, "HSE06": 203.7}], "agreement": {"margin": 2.0, "all methods": {"on_each_member's_sign": {"agree": 7, "disagree": 0}, "on_each_pair's_order": {"agree": 11, "disagree": 10}}, "r²SCAN against r²SCAN+rVV10": {"on_each_member's_sign": {"agree": 7, "disagree": 0}, "on_each_pair's_order": {"agree": 19, "disagree": 0, "too_close_to_tell": 2}, "mean_difference": 15.1, "mean_absolute_difference_as_percent_of_the_mean_size": 10.4, "mean_absolute_difference_in_changes_between_members_as_percent_of_their_mean_size": 45.3}, "PBEsol against r²SCAN+rVV10": {"on_each_member's_sign": {"agree": 7, "disagree": 0}, "on_each_pair's_order": {"agree": 16, "disagree": 0, "too_close_to_tell": 5}, "mean_difference": 3.13, "mean_absolute_difference_as_percent_of_the_mean_size": 2.2, "mean_absolute_difference_in_changes_between_members_as_percent_of_their_mean_size": 12.5}, "HSE06 against r²SCAN+rVV10": {"on_each_member's_sign": {"agree": 7, "disagree": 0}, "on_each_pair's_order": {"agree": 19, "disagree": 0, "too_close_to_tell": 2}, "mean_difference": 33.4, "mean_absolute_difference_as_percent_of_the_mean_size": 23.0, "mean_absolute_difference_in_changes_between_members_as_percent_of_their_mean_size": 64.3}, "LDA against r²SCAN+rVV10": {"on_each_member's_sign": {"agree": 6, "disagree": 0}, "on_each_pair's_order": {"agree": 5, "disagree": 8, "too_close_to_tell": 2}, "mean_difference": -4.68, "mean_absolute_difference_as_percent_of_the_mean_size": 4.8, "mean_absolute_difference_in_changes_between_members_as_percent_of_their_mean_size": 61.8}}}, {"quantity": "the barrier on the lowest free path found, in meV per formula unit", "methods_and_checks": ["DFT, from structures that the learned potential PET-MAD proposed. Each semilocal functional has its own relaxations, and any other method is a single point on those of r²SCAN+rVV10. A film is a bulk cell, strained from its own composition's stress-free polar phase. A barrier is its top over the starting state, so it leaves out the larger climb from any lower structure on the way. On a free path the rows of atoms needn't reverse in step, so its barrier depends on the cell's size. The main method is r²SCAN+rVV10. The other methods have only the saddle that is highest in the main one. Barriers have no measured values. The nearest checks against measurements follow, for r²SCAN+rVV10. The steepest slope of a uniform reversal's energy against its polarisation, on the route where it's least, against the coercive fields along c of (111) HfO2 films with Ce, Y or Zr: 7.7 times as large on 5 values (mark 50%). This missed our marks. Films switch by nuclei and moving walls."], "members": [{"member": "-3%", "note": "Its own record lists a doubt. In PET-MAD the free path passes through a structure 47 meV per formula unit below both polar states. The barrier that is given counts from the start, and the climb out of that structure is larger.", "r²SCAN+rVV10": 26.4, "r²SCAN": 25.9, "PBEsol": 24.4, "LDA": 28.2, "HSE06": 28.7}, {"member": "-2%", "note": "Its own record lists a doubt. In PET-MAD the free path passes through a structure 44 meV per formula unit below both polar states. The barrier that is given counts from the start, and the climb out of that structure is larger.", "r²SCAN+rVV10": 30.4, "r²SCAN": 30.1, "PBEsol": 28.1, "LDA": 31.6, "HSE06": 33.0}, {"member": "-1%", "r²SCAN+rVV10": 33.2, "r²SCAN": 33.3, "PBEsol": 30.4, "LDA": 33.4, "HSE06": 36.0}, {"member": "0%", "r²SCAN+rVV10": 35.5, "r²SCAN": 36.3, "PBEsol": 32.4, "LDA": 34.7, "HSE06": 38.9}, {"member": "1%", "note": "Its own record lists a doubt. In PET-MAD the free path passes through a structure 37 meV per formula unit below both polar states. The barrier that is given counts from the start, and the climb out of that structure is larger. On the free path HSE06 has only a point at the r²SCAN+rVV10 top, and is much lower there. Its own top may lie elsewhere on that path and be higher. The free path's top lies at 1.46 eV a cell in PET-MAD and 1.04 in r²SCAN+rVV10, where an atom has moved 0.53 Å from the path. So the search is a poor guide here, and it wasn't tested that this saddle still joins the two states.", "r²SCAN+rVV10": 32.4, "r²SCAN": 17.9, "PBEsol": 21.9, "LDA": 35.8, "HSE06": 11.8}, {"member": "2%", "note": "Its rows are in step at its top. Its own record lists a doubt. In PET-MAD the free path passes through a structure 68 meV per formula unit below both polar states. The barrier that is given counts from the start, and the climb out of that structure is larger. On the free path HSE06 has only a point at the r²SCAN+rVV10 top, and is much lower there. Its own top may lie elsewhere on that path and be higher.", "r²SCAN+rVV10": 19.9, "r²SCAN": 12.5, "PBEsol": 17.5, "LDA": 27.0, "HSE06": 10.0}, {"member": "3%", "note": "Its rows are in step at its top. Its own record lists a doubt. In PET-MAD the free path passes through a structure 108 meV per formula unit below both polar states. The barrier that is given counts from the start, and the climb out of that structure is larger. The structure found as the free path's top lies no higher than an end of its path in HSE06 (-0.5 meV per formula unit), so it's no top there, and isn't given as a barrier.", "r²SCAN+rVV10": 6.6, "r²SCAN": 1.9, "PBEsol": 5.8, "LDA": 13.2}], "agreement": {"margin": 2.0, "all methods": {"on_each_member's_sign": {"agree": 6, "disagree": 0, "too_close_to_tell": 1}, "on_each_pair's_order": {"agree": 13, "disagree": 3, "too_close_to_tell": 5}}, "r²SCAN against r²SCAN+rVV10": {"on_each_member's_sign": {"agree": 6, "disagree": 0, "too_close_to_tell": 1}, "on_each_pair's_order": {"agree": 18, "disagree": 1, "too_close_to_tell": 2}, "mean_difference": -3.79, "mean_absolute_difference_as_percent_of_the_mean_size": 15.3, "mean_absolute_difference_in_changes_between_members_as_percent_of_their_mean_size": 54.7}, "PBEsol against r²SCAN+rVV10": {"on_each_member's_sign": {"agree": 7, "disagree": 0}, "on_each_pair's_order": {"agree": 17, "disagree": 1, "too_close_to_tell": 3}, "mean_difference": -3.41, "mean_absolute_difference_as_percent_of_the_mean_size": 13.0, "mean_absolute_difference_in_changes_between_members_as_percent_of_their_mean_size": 26.7}, "LDA against r²SCAN+rVV10": {"on_each_member's_sign": {"agree": 7, "disagree": 0}, "on_each_pair's_order": {"agree": 15, "disagree": 0, "too_close_to_tell": 6}, "mean_difference": 2.79, "mean_absolute_difference_as_percent_of_the_mean_size": 11.4, "mean_absolute_difference_in_changes_between_members_as_percent_of_their_mean_size": 32.4}, "HSE06 against r²SCAN+rVV10": {"on_each_member's_sign": {"agree": 6, "disagree": 0}, "on_each_pair's_order": {"agree": 11, "disagree": 1, "too_close_to_tell": 3}, "mean_difference": -3.23, "mean_absolute_difference_as_percent_of_the_mean_size": 23.4, "mean_absolute_difference_in_changes_between_members_as_percent_of_their_mean_size": 157.8}}}, {"quantity": "the polarisation that reverses by the tetragonal structure, in μC/cm²", "methods_and_checks": ["DFT, from structures that the learned potential PET-MAD proposed. Each semilocal functional has its own relaxations, and any other method is a single point on those of r²SCAN+rVV10. A film is a bulk cell, strained from its own composition's stress-free polar phase. The nearest checks against measurements follow, for r²SCAN+rVV10. The polarisation by the tetragonal route, against spontaneous ones inferred from Y-doped HfO2 films: 12% off on 3 values (mark 20%). This met our marks. That polarisation, against √3 times the remanent one of (111) HfO2 films with Ce, Y or Zr: 2.1 times as large on 5 values (mark 20%); the changes are 46% off; 2 of 2 go the right way. This missed our marks. A remanent value counts only the part of a film that is polar and switches."], "members": [{"member": "-3%", "r²SCAN+rVV10": 63.9, "r²SCAN": 62.4, "PBEsol": 63.9, "LDA": 64.9}, {"member": "-2%", "r²SCAN+rVV10": 60.5, "r²SCAN": 58.9, "PBEsol": 60.7, "LDA": 62.1}, {"member": "-1%", "r²SCAN+rVV10": 57.2, "r²SCAN": 55.5, "PBEsol": 57.6, "LDA": 59.4}, {"member": "0%", "r²SCAN+rVV10": 53.8, "r²SCAN": 52.0, "PBEsol": 54.5, "LDA": 56.6}, {"member": "1%", "r²SCAN+rVV10": 50.2, "r²SCAN": 48.0, "PBEsol": 51.0, "LDA": 53.7}, {"member": "2%", "r²SCAN+rVV10": 46.0, "r²SCAN": 43.3, "PBEsol": 46.9, "LDA": 50.5}, {"member": "3%", "r²SCAN+rVV10": 40.9, "r²SCAN": 37.4, "PBEsol": 41.8, "LDA": 46.6}], "agreement": {"margin": 0.3, "all methods": {"on_each_member's_sign": {"agree": 7, "disagree": 0}, "on_each_pair's_order": {"agree": 21, "disagree": 0}}, "r²SCAN against r²SCAN+rVV10": {"on_each_member's_sign": {"agree": 7, "disagree": 0}, "on_each_pair's_order": {"agree": 21, "disagree": 0}, "mean_difference": -2.14, "mean_absolute_difference_as_percent_of_the_mean_size": 4.0, "mean_absolute_difference_in_changes_between_members_as_percent_of_their_mean_size": 8.3}, "PBEsol against r²SCAN+rVV10": {"on_each_member's_sign": {"agree": 7, "disagree": 0}, "on_each_pair's_order": {"agree": 21, "disagree": 0}, "mean_difference": 0.557, "mean_absolute_difference_as_percent_of_the_mean_size": 1.0, "mean_absolute_difference_in_changes_between_members_as_percent_of_their_mean_size": 4.3}, "LDA against r²SCAN+rVV10": {"on_each_member's_sign": {"agree": 7, "disagree": 0}, "on_each_pair's_order": {"agree": 21, "disagree": 0}, "mean_difference": 3.04, "mean_absolute_difference_as_percent_of_the_mean_size": 5.7, "mean_absolute_difference_in_changes_between_members_as_percent_of_their_mean_size": 20.2}}}, {"quantity": "the polarisation that reverses across the cation planes, in μC/cm²", "methods_and_checks": ["DFT, from structures that the learned potential PET-MAD proposed. Each semilocal functional has its own relaxations, and any other method is a single point on those of r²SCAN+rVV10. A film is a bulk cell, strained from its own composition's stress-free polar phase. The nearest checks against measurements follow, for r²SCAN+rVV10. The polarisation by the tetragonal route, against spontaneous ones inferred from Y-doped HfO2 films: 12% off on 3 values (mark 20%). This met our marks. That polarisation, against √3 times the remanent one of (111) HfO2 films with Ce, Y or Zr: 2.1 times as large on 5 values (mark 20%); the changes are 46% off; 2 of 2 go the right way. This missed our marks. A remanent value counts only the part of a film that is polar and switches."], "members": [{"member": "-3%", "r²SCAN+rVV10": 64.8, "r²SCAN": 65.7, "PBEsol": 65.1, "LDA": 66.2}, {"member": "-2%", "r²SCAN+rVV10": 65.6, "r²SCAN": 66.6, "PBEsol": 65.7, "LDA": 66.3}, {"member": "-1%", "r²SCAN+rVV10": 66.4, "r²SCAN": 67.5, "PBEsol": 66.3, "LDA": 66.5}, {"member": "0%", "r²SCAN+rVV10": 67.3, "r²SCAN": 68.5, "PBEsol": 66.9, "LDA": 66.8}, {"member": "1%", "r²SCAN+rVV10": 68.5, "r²SCAN": 70.1, "PBEsol": 68.0, "LDA": 67.3}, {"member": "2%", "r²SCAN+rVV10": 70.4, "r²SCAN": 72.5, "PBEsol": 69.8, "LDA": 68.1}, {"member": "3%", "r²SCAN+rVV10": 73.3, "r²SCAN": 76.2, "PBEsol": 72.6, "LDA": 69.7}], "agreement": {"margin": 0.3, "all methods": {"on_each_member's_sign": {"agree": 7, "disagree": 0}, "on_each_pair's_order": {"agree": 17, "disagree": 0, "too_close_to_tell": 4}}, "r²SCAN against r²SCAN+rVV10": {"on_each_member's_sign": {"agree": 7, "disagree": 0}, "on_each_pair's_order": {"agree": 21, "disagree": 0}, "mean_difference": 1.54, "mean_absolute_difference_as_percent_of_the_mean_size": 2.3, "mean_absolute_difference_in_changes_between_members_as_percent_of_their_mean_size": 23.4}, "PBEsol against r²SCAN+rVV10": {"on_each_member's_sign": {"agree": 7, "disagree": 0}, "on_each_pair's_order": {"agree": 21, "disagree": 0}, "mean_difference": -0.271, "mean_absolute_difference_as_percent_of_the_mean_size": 0.6, "mean_absolute_difference_in_changes_between_members_as_percent_of_their_mean_size": 12.9}, "LDA against r²SCAN+rVV10": {"on_each_member's_sign": {"agree": 7, "disagree": 0}, "on_each_pair's_order": {"agree": 17, "disagree": 0, "too_close_to_tell": 4}, "mean_difference": -0.771, "mean_absolute_difference_as_percent_of_the_mean_size": 2.1, "mean_absolute_difference_in_changes_between_members_as_percent_of_their_mean_size": 59.9}}}]}